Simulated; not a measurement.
{"formula": "CaSi", "space_group": "Cmcm", "property": "shifts of the vibrations at Γ with pressure", "method": {"name": "harmonic modes at Γ, from force constants by perturbation theory in r²SCAN, in cells with 2% less and more volume, with the shape and atoms relaxed", "program": "The DFT code, with our own scripts for the modes and their slopes", "known_error": "In our only test on a metal, Sb, the slope was nearly twice the measured one, while in 14 insulators without moments, half of 62 measured slopes, all under 10 cm⁻¹ per GPa, were met within 0.4."}, "notes": ["A Grüneisen parameter is −d ln ν/d ln V, and a slope is that times the frequency over the bulk modulus, both at zero pressure and 0 K.", "In our tests, two codes' Grüneisen parameters differed by up to 0.15 for lines above 170 cm⁻¹, and mostly by up to 0.4 for those from 90 to 150, and none under 90 was compared. For a line near 90 cm⁻¹ that pressure softens fast, they were −5.9 and −4.4.", "In our tests on 20 non-magnetic metals in r²SCAN, 1.5 times the k-points along each axis changed the highest line's Grüneisen parameter by 3% or less in 18, and by 10 and 14% in the other two.", "The k-points can move a metal's low modes far: in our tests a denser mesh raised one by half in one metal, and made a large imaginary one real in another."], "caution": "Some of these results are doubtful; see the notes after them.", "values": {"highest_mode_slope_cm-1_per_GPa": 8.5, "highest_mode_gruneisen_parameter": 1.26, "least_gruneisen_parameter_of_modes_from_50_cm-1": 1.03, "modes": [{"frequency_cm-1": 147, "symmetry": "B1g", "allowed_in": "Raman", "gruneisen_parameter": 1.5, "slope_cm-1_per_GPa": 3.9, "kinetic_energy_and_motion": "Si 50%, Ca 50%"}, {"frequency_cm-1": 173, "symmetry": "B3g", "allowed_in": "Raman", "gruneisen_parameter": 1.03, "slope_cm-1_per_GPa": 3.1, "kinetic_energy_and_motion": "Ca 98%"}, {"frequency_cm-1": 197, "symmetry": "Ag", "allowed_in": "Raman", "gruneisen_parameter": 1.35, "slope_cm-1_per_GPa": 4.7, "kinetic_energy_and_motion": "Ca 99%"}, {"frequency_cm-1": 206, "symmetry": "B2u", "allowed_in": "infrared", "gruneisen_parameter": 2.21, "slope_cm-1_per_GPa": 8.1, "kinetic_energy_and_motion": "Si 59%, Ca 41%"}, {"frequency_cm-1": 214, "symmetry": "B1u", "allowed_in": "infrared", "gruneisen_parameter": 1.45, "slope_cm-1_per_GPa": 5.5, "kinetic_energy_and_motion": "Si 59%, Ca 41%"}, {"frequency_cm-1": 228, "symmetry": "B1g", "allowed_in": "Raman", "gruneisen_parameter": 1.59, "slope_cm-1_per_GPa": 6.4, "kinetic_energy_and_motion": "Ca 50%, Si 50%"}, {"frequency_cm-1": 250, "symmetry": "B3u", "allowed_in": "infrared", "gruneisen_parameter": 1.6, "slope_cm-1_per_GPa": 7.1, "kinetic_energy_and_motion": "Si 59%, Ca 41%"}, {"frequency_cm-1": 362, "symmetry": "Ag", "allowed_in": "Raman", "gruneisen_parameter": 1.15, "slope_cm-1_per_GPa": 7.4, "kinetic_energy_and_motion": "Si 99%; stretches Si–Si"}, {"frequency_cm-1": 380, "symmetry": "B3g", "allowed_in": "Raman", "gruneisen_parameter": 1.26, "slope_cm-1_per_GPa": 8.5, "kinetic_energy_and_motion": "Si 98%; stretches Si–Si"}], "bulk_modulus_GPa": 57, "percent_change_of_axes_for_1_percent_of_volume": {"a": 0.35, "b": 0.37, "c": 0.28}}, "structure": {"cell": {"a": 4.546, "b": 10.69, "c": 3.902}, "sites": [["Ca", "4c", 0, 0.1383, 0.25], ["Si", "4c", 0, 0.4313, 0.25]], "relaxed_in": "r²SCAN", "starting_structure": "a measured one from the Crystallography Open Database"}, "ground_state": {"method": "r²SCAN", "program": "dft", "energy_above_hull_meV_per_atom": 0, "magnetic_order": "none"}, "notes_on_the_results": {"notes": ["If it's really a metal, free electrons largely hide the infrared lines.", "A separate calculation of its harmonic spectrum, by frozen waves, found no imaginary mode at its own wavevectors."]}, "run_times": {"this_property": ["r²SCAN relaxation in a fixed cell, 8 runs (4 atoms, 2,400 k-points): from 8 s (1 step) to 13 s (4 steps) on 16 vCPUs (AMD EPYC), summing to 84 s.", "r²SCAN DFPT Γ-point phonons with their ground state, 3 runs (4 atoms, 2,160 k-points): 1.7 to 2.2 min each on 16 vCPUs (AMD EPYC), summing to 6.0 min.", "Together these used 2.0 vCPU-hours."]}}